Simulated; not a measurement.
{"formula": "Li2AgNpSe4", "space_group": "P2/m", "property": "Mössbauer parameters", "of": {"nucleus": "237Np"}, "method": {"name": "r²SCAN", "program": "dft", "known_error": "In our tests its isomer shifts missed 6 measured ones by 6 mm/s on average, of a range of 92."}, "notes": ["The parameters are for atoms at rest. They are calculated with harder PAW data than usual. Velocities are for the γ ray of 59.54 keV. The coupling is eQVzz, for the ground level's tabulated quadrupole moment Q of +3886 mb (Stone, IAEA, INDC(NDS)-0833, 2021).", "The isomer shift is against NpAl₂, from the density at the nucleus by a straight line that is fitted to the measured shifts of 6 sites. So few sites, of which only one is in a metal, make the known error itself unsure. The one of Np(VI) was missed by 16 mm/s when it was left out of the fit. We haven't compared this nucleus's calculated couplings with measured ones.", "Spin–orbit coupling is left out, which can move the gradients at and beside Np. In our tests it moved some heavy elements' by next to nothing, and Bi's in Bi₂Se₃ by over half.", "The gradients are those of the magnetic state, whose order, uneven filling of the orbitals or slight distortion can give a site a gradient or an asymmetry that the structure's symmetry forbids.", "The remaining notes are on the crystal's structure and ground state.", "A partly filled 5f shell has several states in r²SCAN, and a calculation can end in one that is up to 0.1 eV per atom above the lowest, with another gap and another ranking of the magnetic orders.", "The ground state's moments on neptunium are the spins alone, without the orbital moments that spin–orbit coupling brings. The real moments on neptunium, and their order, may be quite different, or they may vanish.", "r²SCAN puts the filled 5f levels of neptunium too high and the empty ones too low, which can close a gap.", "r²SCAN can give a metal moments that are too large, or that the real one lacks, and can choose the wrong order."], "values": {"sites": {"Np": {"isomer_shift_mm_per_s": -1, "quadrupole_coupling_mm_per_s": null}}}, "structure": {"cell": {"a": 6.596, "b": 4.075, "c": 6.882, "beta": 108.21}, "sites": [["Li", "1a", 0, 0, 0], ["Li", "1e", 0.5, 0.5, 0], ["Ag", "1f", 0, 0.5, 0.5], ["Np", "1g", 0.5, 0, 0.5], ["Se", "2m", 0.2535, 0, 0.7575], ["Se", "2n", 0.2458, 0.5, 0.2488]], "relaxed_in": "r²SCAN", "starting_structure": "a calculated one from the Alexandria database"}, "ground_state": {"method": "r²SCAN", "program": "dft", "energy_above_hull_meV_per_atom": null, "magnetic_order": "antiferromagnetic"}, "notes_on_the_results": {"notes": ["At Np the calculation gives a quadrupole coupling eQVzz of −17.73 mm/s, from Vzz = −9.06 at 29° to its shortest bond (to Se) and η = 0.84, with Vzz in 10²¹ V/m².", "No quadrupole coupling is given as a value, since the f shell may be partly filled, and this calculation can't be relied on for which of its orbitals are filled.", "No hyperfine field is given, since at Np it usually comes mostly from the 5f electrons' orbital moment, which needs spin–orbit coupling.", "The remaining notes are on the crystal's structure and ground state.", "The d and f electrons can settle in several states here, and a plain start needn't reach the lowest. So after a first relaxation and search of the magnetic orders, the DFT code searched for it, on coarse settings and with no symmetry imposed. The r²SCAN structure and order were then found again, starting from that search's orbitals. A lower state may still exist, as in a larger cell. The crystal isn't compared with competing phases, since their orbitals weren't searched in that way. The ground state wasn't run with spin–orbit coupling, since such a run can't be started from chosen orbitals here."]}, "run_times": {"this_property": ["r²SCAN single point with electric field gradients, 2 runs (16 atoms, spin-polarised, 800 eV cutoff): 12 min (252 k-points) and 26 min (512 k-points) on 16 vCPUs (Intel Xeon)."]}}